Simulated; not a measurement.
{"formula": "NaYZn(SO4)3", "space_group": "R3c", "property": "spin–orbit splittings at the band edges", "method": {"name": "r²SCAN with spin–orbit coupling", "program": "dft", "known_error": "In our tests on 11 semiconductors with no atom heavier than tellurium, r²SCAN's split-off energies were typically 5% under the measured ones (in Carrier and Wei, arXiv:cond-mat/0403409), while its gaps are usually too narrow, and its spin splittings have had only one test against measurement (Sakano et al., arXiv:1205.3005)."}, "notes": ["The bands, and so the gap, were made self-consistent with spin–orbit coupling, with no atom moved.", "The remaining notes are on the crystal's structure and ground state.", "The gap in r²SCAN is typically 20 to 30% too narrow, by our tests."], "structure": {"cell": {"a": 8.865, "c": 22.733}, "sites": [["Na", "6a", 0, 0, -0.0003], ["Y", "6a", 0, 0, 0.1494], ["Zn", "6a", 0, 0, 0.3561], ["S", "18b", 0.0459, 0.3613, 0.4233], ["O", "18b", -0.0074, 0.199, 0.7033], ["O", "18b", 0.0329, 0.1894, 0.4216], ["O", "18b", 0.138, 0.4543, 0.4768], ["O", "18b", 0.1375, 0.4661, 0.7551]], "relaxed_in": "r²SCAN", "starting_structure": "a calculated one from the Materials Project"}, "values": {"r²SCAN_gap_without_the_coupling_eV": 5.35, "r²SCAN_gap_with_the_coupling_eV": 5.35, "valence_top_at": "Γ", "conduction_bottom_at": "Γ", "valence_spin_splitting_meV": 0, "valence_spin_splitting_coefficient_α_eV_Å": "under 0.05", "conduction_spin_splitting_meV": 0, "conduction_spin_splitting_coefficient_α_eV_Å": "under 0.05"}, "ground_state": {"method": "r²SCAN", "program": "dft", "energy_above_hull_meV_per_atom": 33, "magnetic_order": "none"}, "notes_on_the_results": {"notes": ["Without the coupling, neither edge is a threefold level that lies clear of the other bands, so no split-off energy is given.", "Spins at the valence edge: the band's two branches lie within 1 meV of each other. Near Γ they have no splitting that is linear in k, or one with a coefficient under 0.05 eV Å.", "Spins at the conduction edge: the band's two branches lie within 1 meV of each other. Near Γ they have no splitting that is linear in k, or one with a coefficient under 0.05 eV Å."]}, "run_times": {"this_property": ["r²SCAN+SOC single point with band energies (36 atoms, 25 k-points, with a search for the band edges over many further k-points): 2.9 min on 16 vCPUs (Intel Xeon)."]}}